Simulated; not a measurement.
{"formula": "Y4Al2O9", "space_group": "P2_1/c", "property": "point defect", "of": {"defect": "Al on Y's site", "site": ["Y", "4e", 0.2764, 0.0941, 0.8051]}, "method": {"name": "r²SCAN supercell at one k-point, searched from several starting structures in PBEsol, corrected for its size, and set against HSE06's band edges", "program": "VASP 6.6.1, with our DFT code for the band edges and the permittivity, and pydefect 0.10.1 for the correction", "known_error": "This sort of defect wasn't checked systematically, but donors' levels deeper than 0.1 eV were 0.4 eV from measured ones on average, and anion vacancies' 0.6 eV; formation energies were 0.5 eV off for Schottky and Frenkel pairs, nearly all in halides, and a like calculation of neutral oxygen vacancies was 0.8 eV off."}, "notes": ["The remaining notes are on the crystal's structure and ground state.", "The gap in r²SCAN is typically 20 to 30% too narrow, by our tests."], "caution": "Some of these results are doubtful; see the notes after them.", "structure": {"cell": {"a": 7.347, "b": 10.415, "c": 11.135, "beta": 108.35}, "sites": [["Y", "4e", 0.0852, 0.117, 0.4117], ["Y", "4e", 0.2321, 0.6118, 0.7131], ["Y", "4e", 0.2764, 0.0941, 0.8051], ["Y", "4e", 0.4092, 0.6326, 0.0587], ["Al", "4e", 0.0883, 0.6801, 0.3842], ["Al", "4e", 0.4551, 0.1748, 0.1243], ["O", "4e", 0.0258, 0.5244, 0.3293], ["O", "4e", 0.0332, 0.2286, 0.7477], ["O", "4e", 0.1134, 0.7366, 0.5366], ["O", "4e", 0.1891, 0.0033, 0.6064], ["O", "4e", 0.3185, 0.7228, 0.3824], ["O", "4e", 0.3218, 0.2366, 0.9779], ["O", "4e", 0.3334, 0.0002, 0.3911], ["O", "4e", 0.4329, 0.0104, 0.1414], ["O", "4e", 0.4759, 0.2418, 0.7659]], "relaxed_in": "r²SCAN", "starting_structure": "a calculated one from the Materials Project"}, "values": {"stable_charges": null, "transition_levels": null, "formation_energy_with_fermi_level_at_valence_band_top_eV": null, "formation_energy_with_fermi_level_in_mid_gap_eV": null}, "ground_state": {"method": "r²SCAN", "program": "our DFT code", "energy_above_hull_meV_per_atom": 22, "magnetic_order": "none"}, "notes_on_the_results": {"notes": ["Charges from +4 to −2 were calculated, in a supercell of 120 atoms whose images lie 11.2 Å apart. There, at one mean-value k-point, away from Γ, VASP relaxed 23 defect structures with PBEsol, and then, with r²SCAN, the best at each charge that the defect held. A relaxation stops, often at its first step in the second functional, once it is predicted to gain under 4 meV more in the first or 8 meV in the second, and that gain is counted. One that runs out of steps may have up to 50 meV left. The size correction (after Kumagai and Oba) uses a static permittivity of 12.4 to 14.3 by axis. Of three sites it is on the one that is lowest at a charge of 0, by 0.47 and 0.53 eV in PBEsol. Its other charges were started only there, and on another site its levels may differ. Of the four sites that Y has, only three were calculated.", "The band edges are HSE06's, by our DFT code, 6.1 eV apart. Aligned by the mean electrostatic potential, HSE06's valence-band top lies 0.77 eV below r²SCAN's, and its conduction-band bottom 0.21 eV above r²SCAN's, whose gap is 5.14 eV with the supercell's settings. Unless it is said below, a deep level stays put while those edges move, so its depth changes by that edge's shift.", "The defect's levels aren't settled, since at a charge of +4 a run didn't finish or didn't settle.", "The study goes on without counting those runs of the defect, so none of the numbers below is settled. That leaves no calculated state at a charge of +4, though one there may be stable. It may lie far lower, so any formation energy below may be far too high, and any charge beyond those that were calculated is a guess. As the Fermi level rises through the gap, the defect's charge goes from +1 to 0, then −2. (+1/0) lies 1.32 eV above the valence-band top and 4.80 eV below the conduction-band bottom: its hole traps itself on a single O (one with 1 Al and 2 Y neighbours). That comes from the closed shell's own orbital, counted from the band edge, which avoids the self-interaction that spreads such a carrier. This level moves with that edge, so HSE06's shift is no part of its depth. This study doesn't try the perfect crystal, which may trap a hole as deeply by itself. (0/−2) lies 5.79 eV above the valence-band top and 0.33 eV below the conduction-band bottom. It takes more than one electron at once, but there the charge −1 lies 0.00 eV higher, so near that a negative U isn't shown.", "At a charge of 0, it has 5 O at 1.85 to 2.02 Å, where Y had 6 O at 2.20 to 2.37 Å (of which 1 O is now 2.97 Å away), and lies 0.5 Å off the site. At a charge of −2, it has 5 O at 1.85 to 2.00 Å, where Y had 6 O at 2.20 to 2.37 Å (of which 1 O is now 2.99 Å away), and lies 0.5 Å off the site, and one O atom has moved 0.7 Å towards the defect's site. At a charge of +1 the defect has the trapped hole. 78% of its orbital is on one O. The O's bond to Al, of 1.72 Å, lengthens by 0.03 Å, and its 2 bonds to Y, of 2.16 to 2.34 Å, lengthen by between 0.13 and 0.69 Å. The O moves 0.47 Å relative to those neighbours.", "Formation energy, not settled: 1.66 eV with the Fermi level in mid-gap (0.34 eV at the valence-band top and 0.99 eV at the conduction-band bottom), under the conditions of growth that favour the defect most, with chemical potentials, counted from the elements at 0 K, of −6.86 eV for Al and −8.03 eV for Y, in equilibrium with solid YAlO₃ from the Materials Project. These energies put the crystal 22 meV per atom above its competing phases of other formulas, which is within the functional's error, so it is taken as level with them, which narrows the chemical potentials' range or fixes them.", "At a charge of +1 the defect can capture an electron from the conduction-band bottom, which frees 4.80 eV. Its luminescence isn't settled, since its levels aren't, so these numbers are only for information. The atoms then move, by 4.6 amu^½ Å in mass-weighted distance, and give 1.59 eV to phonons, so the emission peaks at 3.22 eV. Of that relaxation, 0.35 eV is the correction for the cell's size, mostly for the ions' polarisation beyond it. The motion and its forces are only those within the cell. By the forces that set off that motion, the phonons' mean energy is 54 meV, and so the Huang–Rhys factor is 29. That makes the band 0.69 eV wide at half its height in the cold, and 0.78 eV at 300 K. The two states' parabolas cross 1.6 eV up, which is the classical barrier to capture without light. Any error in HSE06's gap passes into these energies.", "At a charge of +4 at least one starting structure didn't settle, or rearranged the whole cell, and is left out.", "These further numbers aren't settled. A state at a charge of +3 isn't counted, since this method can't put a further, loosely held hole on the same footing as the trapped first one. If it is counted, then by r²SCAN's own states, at +3, +2, +1, 0, −1 and −2, without the trapped one, (+3/+1) lies 0.05 eV above the valence-band top.", "An electron that might trap itself beside it wasn't sought. This Al has its usual valence at a charge of 0, so at −2 the last electrons may be trapped on the host's atoms beside it. Places off the site weren't searched at a charge of 0, and so small an ion may lie lower at one. Only the nearest neighbours are listed, so longer bonds may be left out.", "Another form of this crystal is 2 meV per atom lower, so this one may be unstable to a distortion that this supercell can't hold."]}, "run_times": {"this_property": ["Our DFT code, r²SCAN single point (60 atoms, 12 k-points): 17 s on 16 vCPUs (AMD EPYC).", "Our DFT code, HSE06 single point with band energies (60 atoms, 6 k-points, bands at 1 k-point): 2.3 min on 32 vCPUs (AMD EPYC).", "Our DFT code, r²SCAN single point with band energies (60 atoms, 36 k-points, bands at 4 k-points): 21 s on 16 vCPUs (AMD EPYC).", "Our DFT code, r²SCAN DFPT Γ-point phonons, permittivity and Born charges with their ground state (60 atoms, 12 k-points, further k-points of its own for the field's response): 6.9 min on 16 vCPUs (AMD EPYC).", "pydefect, finite-size charge corrections, 32 runs: 2 to 5 s each on 4 vCPUs, summing to 88 s.", "Its runs, timed or not, include those on the perfect crystal, and any on an element, but not those behind its hull of competing phases."]}}